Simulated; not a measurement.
{"formula": "Mg8InSn4", "space_group": "Pm-3m", "property": "optical response and colour of a metal", "method": {"name": "r²SCAN", "program": "dft", "known_error": "In our tests on 21 metals, its reflectance near 633 nm missed the measured one by 4 percentage points in the median, but by 19 to 28 in copper, TiN and AuAl₂, and in an earlier test by 38 in VN."}, "notes": ["The spectrum is that of independent particles, without local fields or spin–orbit coupling. The free electrons' damping isn't calculated, but taken as 0.1 eV. The transitions between bands are smeared by 0.1 eV, and their lifetimes, which would smooth peaks and dips, are left out.", "A reflectance is a flat surface's at normal incidence, and the colour is that of its mirror reflection in daylight. They and ε are means over polarisations. The film is free-standing and has that mean ε, and the sunlight is AM1.5G. The sphere is far smaller than the wavelength, and a value for a range is a mean over photon energy.", "The lowest plasmon is taken as the first energy at which ε₁ rises through zero with an ε₂ under 2, or under 5 if that zero is sharp. The strongest peak of energy loss can lie far higher. Over 8 eV ε₁ often grazes zero, so the plasmon can be many eV wide, and another zero could have counted. Its energy hasn't been tested against measurement."], "structure": {"cell": {"a": 6.9}, "sites": [["Mg", "8g", 0.2547, 0.2547, 0.2547], ["In", "1a", 0, 0, 0], ["Sn", "1b", 0.5, 0.5, 0.5], ["Sn", "3d", 0.5, 0, 0]], "relaxed_in": "r²SCAN", "starting_structure": "a calculated one from the Alexandria database"}, "values": {"unscreened_plasma_energy_of_free_electrons_eV": 4.15, "lowest_plasmon_eV": 11.97, "interband_onset_eV": null, "reflectance_percent": {"450 nm": 65, "550 nm": 55, "633 nm": 57, "650 nm": 56}, "permittivity_at_633_nm": {"ε1": 12, "ε2": 31}, "interband_ε2": {"0.5 eV": 19, "0.75 eV": 25, "1 eV": 18, "1.25 eV": 14, "1.5 eV": 15, "2 eV": 32, "3 eV": 23, "5 eV": 3.0}, "colour_CIELAB": {"L*": 80, "a*": 3, "b*": -8, "C*": 8}, "sunlight_absorbed_by_an_opaque_piece_percent": 44, "daylight_through_a_10_nm_film_percent": 14, "absorption_of_a_small_sphere_in_water_um2_per_um3": {"400 to 700 nm": 7.9, "700 to 1350 nm": 5.3}, "mean_interband_ε2_from_800_to_2500_nm": 18}, "ground_state": {"method": "r²SCAN", "program": "dft", "energy_above_hull_meV_per_atom": 79, "magnetic_order": "none"}, "notes_on_the_results": {"notes": ["The mean ε₁ first rises through zero at 1.08 eV, but with an ε₂ of 17 that is too damped to count as a plasmon. The lowest zero that is sharp, or has little loss, is the plasmon at 11.97 eV.", "Up to 8 eV, the mean ε₂ of the transitions between bands has local peaks of 28 at 0.8 eV and 34 at 2.6 eV. It is already over 1 at 0.3 eV, the lowest energy that is looked at, so no onset is given. A clear window, in which it stays under 1 just above the plasmon, is looked for only where the plasmon lies under 5 eV.", "Between 0.5 and 5 eV, a small sphere of it in water absorbs with its most prominent peak at 1.12 eV, where its cross-section for each volume is 6.7 μm² per μm³ and ε is 1.9 + 16i. By 5 eV that cross-section has risen further, to 89. The sphere's plasmon needs ε₁ near −3.5 and a small ε₂."]}, "run_times": {"this_property": ["r²SCAN single point with independent-particle optics (13 atoms, 256 k-points, 170 bands, k·p interpolation between the k-points): 97 s on 4 vCPUs (AMD EPYC)."]}}